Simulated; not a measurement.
{"formula": "LaPdF7", "space_group": "P2_1/c", "property": "relaxed structure and formation energy", "method": {"name": "r²SCAN", "program": "dft", "known_error": "On oxides and halides in our tests, it missed measured formation enthalpies by 0.07 eV per atom and volumes by 1% on average. Its competing phases and elements may have used any of our builds. Put on one zero, their energies agreed within 0.13 meV per atom in nine of ten, but about one magnetic run in fifty ended in another state."}, "notes": ["A learned potential took the relaxation's first steps, and DFT finished it. No distortion of lower symmetry was looked for, except any that an order of spins or orbitals brings, so the crystal may be unstable against one.", "The hull is built from a list of measured and predicted phases of these elements, in the same method. Most of those were relaxed by a learned potential and then loosely by DFT, which in a few left the potential's cell as it was.", "In our tests the cohesive energies of 22 transition metals missed by 0.4 eV per atom on average, and a compound carries its elements' errors in proportion.", "A label such as F1 counts that element's sites, in the structure's order.", "The formation energy is relative to double hcp La, fcc Pd (ferromagnetic in r²SCAN, unlike the real metal; the moments lower that metal by about 10 meV per Pd atom) and F₂ molecules.", "Our list of phases has no other structure of this formula, so none was compared.", "In our tests on compounds of Rh, Ir, Pd, Pt or Au with oxygen or a halogen, the gap in r²SCAN was typically 30 to 50% narrower than HSE06's, which may itself be too wide."], "values": {"formation_energy_eV_per_atom": -2.803, "energy_above_hull_meV_per_atom": 0, "cohesive_energy_eV_per_atom": 4.38, "band_gap_eV": 2.55, "gap_is_direct": false, "least_direct_gap_eV": 2.58, "density_g_per_cm3": 4.52, "volume_Å3_per_atom": 15.46, "magnetic_order": "none", "dimensions_of_bonding": 3, "is_polar": false, "nearest_neighbours_Å": {"Pd–F": 1.91, "La–F": 2.3}, "neighbours": {"La": "8 F at 2.30 to 2.51 Å", "Pd": "6 F at 1.91 Å [PdF₆ octahedron]", "F1, F3, F4, F5, F6 and F7": "1 Pd at 1.91 Å and 1 La at 2.42 to 2.51 Å", "F2": "2 La at 2.30 and 2.32 Å (141° apart)"}, "lowest_mixture_of_other_formulas": [{"formula": "PdF4", "space_group": "I4_1md", "share_of_atoms": 0.556, "formation_energy_eV_per_atom": -1.362, "structure_is_from": "the Materials Project"}, {"formula": "LaF3", "space_group": "P-3c1", "share_of_atoms": 0.444, "formation_energy_eV_per_atom": -4.508, "structure_is_from": "the Materials Project"}], "energy_above_that_mixture_meV_per_atom": -43}, "structure": {"cell": {"a": 9.208, "b": 5.572, "c": 12.336, "beta": 118.45}, "sites": [["La", "4e", 0.1903, 0.2375, 0.2635], ["Pd", "4e", 0.2736, 0.7439, 0.0421], ["F", "4e", 0.0379, 0.7432, 0.9531], ["F", "4e", 0.0379, 0.6121, 0.7291], ["F", "4e", 0.2619, 0.5674, 0.1707], ["F", "4e", 0.2796, 0.05, 0.4641], ["F", "4e", 0.2725, 0.0341, 0.1241], ["F", "4e", 0.2894, 0.5764, 0.4162], ["F", "4e", 0.4906, 0.2353, 0.3652]], "relaxed_in": "r²SCAN", "before_relaxation": {"source": "a guess, made by putting other elements into another crystal's structure, and relaxing or resizing it with learned potentials", "space_group": "P2_1/c", "cell": {"a": 9.193, "b": 5.562, "c": 12.31, "beta": 118.59}, "sites": [["La", "4e", 0.1898, 0.2357, 0.2617], ["Pd", "4e", 0.272, 0.7415, 0.0412], ["F", "4e", 0.0349, 0.7396, 0.9553], ["F", "4e", 0.0383, 0.6181, 0.7276], ["F", "4e", 0.2662, 0.5705, 0.1745], ["F", "4e", 0.2731, 0.057, 0.4634], ["F", "4e", 0.2762, 0.0353, 0.1241], ["F", "4e", 0.2837, 0.5825, 0.4118], ["F", "4e", 0.49, 0.2315, 0.3693]]}}, "notes_on_the_results": {"notes": ["Through its 8 F, La shares corners with 2 La and 6 Pd. Through its 6 F, Pd shares corners with 6 La.", "The relaxed crystal is itself among the listed phases, one built by analogy with a form of PrPtF₇.", "No moments survive from a start with parallel spins.", "The band gap is indirect, from a point near k = (0.49, 0.39, 0) to Γ. The least direct gap lies at Γ. Here k is in the reciprocal axes of the conventional cell."]}, "run_times": {"relaxation_and_ground_state": ["The learned potential PET-MAD, first guess at the structure, which DFT may not use (36 atoms): 15 s on 4 vCPUs (AMD EPYC).", "r²SCAN single point, 2 runs (36 atoms): 17 s (24 k-points, spin-polarised) and 18 s (72 k-points) on 16 vCPUs (AMD EPYC).", "r²SCAN relaxation (36 atoms, 24 k-points, 6 steps): 16 s on 16 vCPUs (AMD EPYC).", "r²SCAN single point with band energies, 3 runs (36 atoms, 24 k-points): from 10 s (bands at 8 k-points) to 23 s (bands at 57 k-points) on 16 vCPUs (AMD EPYC), summing to 53 s.", "Together these used 29 vCPU-minutes."]}}